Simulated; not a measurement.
{"formula": "BaMg2AgGe", "space_group": "I4mm", "property": "relaxed structure and formation energy", "method": {"name": "r²SCAN", "program": "dft", "known_error": "On alloys and other crystals with few anions or none in our tests, it missed measured formation enthalpies by 0.05 eV per atom and volumes by 1.5% on average. Its competing phases and elements may have used any of our builds. Put on one zero, their energies agreed within 0.13 meV per atom in nine of ten, but about one magnetic run in fifty ended in another state."}, "notes": ["A learned potential took the relaxation's first steps, and DFT finished it. No distortion of lower symmetry was looked for, except any that an order of spins or orbitals brings, so the crystal may be unstable against one.", "The hull is built from a list of measured and predicted phases of these elements, in the same method. Most of those were relaxed by a learned potential and then loosely by DFT, which in a few left the potential's cell as it was.", "In our tests the cohesive energies of 22 transition metals missed by 0.4 eV per atom on average, and a compound carries its elements' errors in proportion.", "The states at the Fermi level are averaged over about 0.1 eV.", "The formation energy is relative to bcc Ba, hcp Mg, fcc Ag and diamond Ge.", "Our list of phases has no other structure of this formula, so none was compared."], "structure": {"cell": {"a": 4.583, "c": 12.184}, "sites": [["Ba", "2a", 0, 0, 0], ["Mg", "4b", 0, 0.5, 0.2387], ["Ag", "2a", 0, 0, 0.3831], ["Ge", "2a", 0, 0, 0.6097]], "relaxed_in": "r²SCAN", "before_relaxation": {"source": "a calculated one from the Open Quantum Materials Database", "space_group": "I4mm", "cell": {"a": 4.626, "c": 12.146}, "sites": [["Ba", "2a", 0, 0, 0], ["Mg", "4b", 0, 0.5, 0.2387], ["Ag", "2a", 0, 0, 0.381], ["Ge", "2a", 0, 0, 0.6086]]}}, "values": {"formation_energy_eV_per_atom": -0.408, "energy_above_hull_meV_per_atom": 62, "cohesive_energy_eV_per_atom": 2.85, "band_gap_eV": 0.0, "states_at_fermi_level_per_eV_per_atom": 0.41, "unenhanced_sommerfeld_coefficient_mJ_per_K2_per_mol_of_atoms": 0.97, "density_g_per_cm3": 4.76, "volume_Å3_per_atom": 25.59, "magnetic_order": "none", "dimensions_of_bonding": 3, "is_polar": true, "nearest_neighbours_Å": {"Ag–Ge": 2.76, "Mg–Ge": 2.78, "Ba–Ge": 3.51}, "neighbours": {"Ba": "4 Ge at 3.51 Å, 4 Ag at 3.54 Å and 8 Mg (4 at 3.70 and 4 at 3.92 Å)", "Mg": "2 Ge at 2.78 Å, 2 Ag at 2.89 Å, 4 Mg at 3.24 Å and 4 Ba (2 at 3.70 and 2 at 3.92 Å)", "Ag": "1 Ge at 2.76 Å, 4 Mg at 2.89 Å and 4 Ba at 3.54 Å", "Ge": "1 Ag at 2.76 Å, 4 Mg at 2.78 Å and 4 Ba at 3.51 Å"}, "lowest_mixture_of_other_formulas": [{"formula": "BaMgGe", "space_group": "P4/nmm", "share_of_atoms": 0.6, "formation_energy_eV_per_atom": -0.643, "structure_is_from": "the Materials Project"}, {"formula": "MgAg", "space_group": "Pm-3m", "share_of_atoms": 0.4, "formation_energy_eV_per_atom": -0.211, "structure_is_from": "the Materials Project"}], "energy_above_that_mixture_meV_per_atom": 62}, "notes_on_the_results": {"notes": ["No moments survive from a start with parallel spins. The first, coarse run had moments, which died in the relaxation."]}, "run_times": {"relaxation_and_ground_state": ["The learned potential PET-MAD, first guess at the structure, which DFT may not use (5 atoms): 17 s on 4 vCPUs (AMD EPYC).", "r²SCAN single point, 4 runs (5 atoms): from 5 s (243 k-points, light settings) to 13 s (800 k-points) on 4 vCPUs (AMD EPYC), summing to 36 s.", "r²SCAN relaxation (5 atoms, 288 k-points, spin-polarised, 4 steps): 26 s on 4 vCPUs (AMD EPYC).", "r²SCAN single point with band energies (5 atoms, 400 k-points, bands at 153 k-points): 21 s on 4 vCPUs (AMD EPYC).", "Together these used 6.7 vCPU-minutes."]}}